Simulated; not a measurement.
{"formula": "Cs2KMg2F7", "space_group": "I4/mmm", "property": "effective masses", "method": {"name": "r²SCAN without spin–orbit coupling or phonons, as the bare bands' conductivity masses, averaged over each edge's carriers at 300 K", "program": "The DFT code and BoltzTraP2 26.3.1", "known_error": "We have no test on bands as narrow as its holes', whose masses depend strongly on the functional, and whose real carriers often hop as small polarons, while in our tests the electrons' masses of 12 semiconductors were 8% off HSE06's."}, "notes": ["A carrier's mass is the harmonic mean over directions.", "The distance to the next band is the least at one k-point, among the states within 0.1 eV of the edge.", "Coordinates of k are in the reciprocal axes of the conventional cell.", "The remaining notes are on the crystal's structure and ground state.", "The gap of a halide in r²SCAN is typically 25 to 35% too narrow, by our tests."], "caution": "Some of these results are doubtful; see the notes after them.", "structure": {"cell": {"a": 4.094, "c": 22.824}, "sites": [["Cs", "4e", 0, 0, 0.1848], ["K", "2a", 0, 0, 0], ["Mg", "4e", 0, 0, 0.414], ["F", "2b", 0, 0, 0.5], ["F", "4e", 0, 0, 0.327], ["F", "8g", 0, 0.5, 0.0854]], "relaxed_in": "r²SCAN", "starting_structure": "a calculated one, made by putting other elements into a structure from the Materials Project or the Crystallography Open Database and relaxing it with the learned potential PET-OMat"}, "values": {"electron_mass_mₑ": 0.95, "electron_masses_by_direction_mₑ": {"in the ab plane": 0.64, "along c": 26}, "electron_density_of_states_mass_mₑ": 1.5, "effective_density_of_conduction_states_at_300_K_per_cm3": 4.6e+19, "conduction_bottom_at": "zone-boundary point k = (0, 0, 1)", "distance_to_the_next_conduction_band_eV": 0.06, "hole_mass_mₑ": 3.6, "hole_masses_by_direction_mₑ": {"in the ab plane": 2.6, "along c": 15}, "hole_density_of_states_mass_mₑ": 6.8, "effective_density_of_valence_states_at_300_K_per_cm3": 4.5e+20, "valence_top_at": "zone-boundary point k = (0.5, 0.5, 0)", "distance_to_the_next_valence_band_eV": 0.0}, "ground_state": {"method": "r²SCAN", "program": "dft", "energy_above_hull_meV_per_atom": 8, "magnetic_order": "none"}, "notes_on_the_results": {"notes": ["HSE06 puts the conduction bottom at Γ, so the electrons' masses may differ from these."]}, "run_times": {"this_property": ["r²SCAN single point with band energies (12 atoms, 49 k-points, bands at 40 k-points): 11 s on 4 vCPUs (Intel Xeon).", "r²SCAN single point with band energies, 4 runs (12 atoms, 49 k-points): from 6 s (bands at 247 k-points) to 19 s (bands at 320 k-points) on 16 vCPUs, summing to 51 s.", "BoltzTraP2, band interpolation and Boltzmann transport (12 atoms, 10 bands, 417 irreducible k-points): 5 s on 4 vCPUs (AMD EPYC).", "Together these used 15 vCPU-minutes."]}}